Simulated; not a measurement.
{"formula": "PbTe", "space_group": "Fm-3m", "property": "infrared spectrum", "method": {"name": "r²SCAN+rVV10, from the harmonic vibrations at Γ and the Born charges, with the response to a field in r²SCAN", "program": "dft", "known_error": "In our tests of r²SCAN on 200 measured infrared and Raman lines of 41 crystals, half of the frequencies were within 1.6% and nine in ten within 7%, soft ones worst, but no intensity was compared with a measurement."}, "notes": ["By symmetry, the optical modes are T1u, seen in infrared spectra alone.", "The lines are at their harmonic, transverse frequencies. Stability away from Γ wasn't calculated. Intensities are areas, averaged over directions and for a mole of the formula as it's written. A relative one has the largest as 100. Only the main shares of the kinetic energy are given.", "The remaining notes are on the crystal's structure and ground state.", "The ground state's two gaps alone don't show whether spin–orbit coupling has inverted the bands.", "Without spin–orbit coupling, the gap in r²SCAN+rVV10 of a compound of Pb, Bi or Po can be far wider than the real one, as it is in PbTe and Bi₂Te₃.", "With spin–orbit coupling a gap in r²SCAN+rVV10 is usually too narrow, unless the bands are inverted, so it needn't be nearer the real one than the gap without."], "caution": "Some of these results are doubtful; see the notes after them.", "structure": {"cell": {"a": 6.492}, "sites": [["Pb", "4a", 0, 0, 0], ["Te", "4b", 0.5, 0.5, 0.5]], "relaxed_in": "r²SCAN+rVV10", "starting_structure": "a calculated one from the Materials Project"}, "values": {"infrared_active_lines": 1, "strongest_line_cm-1": 35, "its_intensity_km_per_mol": 1233, "total_intensity_km_per_mol": 1233, "highest_polar_longitudinal_frequency_cm-1": 119, "lines": [{"frequency_cm-1": 35, "symmetry": "T1u", "relative_intensity": 100, "raman_active": false, "kinetic_energy": "Te 62%, Pb 38%"}]}, "measured": ["The measured highest zone-centre phonon that isn't an LO mode is 31.7 cm⁻¹, a transverse optical mode, at 300 K (quoted by Zhang et al., Physical Review B, 2009).", "A measured frequency includes anharmonicity, which a harmonic one leaves out, and a mode that the measurement doesn't see can lie higher.", "Measured: zone-centre LO phonon 110 cm⁻¹.", "Measured: zone-centre LO phonon 112 cm⁻¹.", "Measured: zone-centre LO phonon 114 cm⁻¹ (temperature-independent, neutron scattering and tunneling)."], "ground_state": {"method": "r²SCAN+rVV10", "program": "dft", "energy_above_hull_meV_per_atom": 0, "magnetic_order": "none"}, "notes_on_the_results": {"notes": ["The Born charges, as means over directions and each element's atoms, are 5.77 for Pb and −5.77 for Te. A flat surface's strongest phonon polariton, at which the permittivity is −1, lies at 117 cm⁻¹.", "Spin–orbit coupling more than halves the gap in r²SCAN+rVV10, so these values, which leave it out, may be far off.", "The remaining notes are on the crystal's structure and ground state.", "The crystal's relaxation moved far from the starting structure.", "The crystal's relaxation began in space group Pnma with 8 atoms in the primitive cell, and ended within 0.03 Å of the higher symmetry of space group Fm-3m."]}, "run_times": {"this_property": ["r²SCAN+rVV10 finite-difference Γ-point phonons with their ground state (2 atoms, 7×7×7 k-mesh): 23 s on 4 vCPUs (AMD EPYC).", "r²SCAN+rVV10 finite-difference Γ-point phonons with their ground state (2 atoms, 11×11×11 k-mesh): 6 s on 16 vCPUs (AMD EPYC).", "r²SCAN DFPT permittivity and Born charges with their ground state (2 atoms, 7×7×7 k-mesh, 2,016-point k-mesh for the field's response in a reduced basis): 3.8 min on 4 vCPUs (AMD EPYC).", "Together these used 18 vCPU-minutes."]}}